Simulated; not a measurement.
{"formula": "Y6ScIn", "space_group": "P4/mmm", "property": "Bader charges", "method": {"name": "r²SCAN, with Bader's analysis of the density", "program": "our DFT code", "known_error": "In our tests on over 100 crystals, our DFT code's and VASP's mean charges of an element differed by 0.01 e in the median, and by about 0.3 e at most, in perchlorates, where our DFT code's match a calculation with all the electrons."}, "notes": ["A Bader charge is not an oxidation state: in a salt it's usually smaller, and in an alloy it also counts how the atoms share the space.", "Our own script averages the atoms' charges, and gives any maximum of the density on a bond between two like atoms of a non-metal or metalloid to those atoms.", "The remaining notes are on the crystal's structure and ground state.", "r²SCAN can give a metal moments that are too large, or that the real one lacks, and can choose the wrong order."], "caution": "Some of these results are doubtful; see the notes after them.", "structure": {"cell": {"a": 4.927, "c": 9.937}, "sites": [["Y", "1a", 0, 0, 0], ["Y", "1b", 0, 0, 0.5], ["Y", "4i", 0, 0.5, 0.2532], ["Sc", "1c", 0.5, 0.5, 0], ["In", "1d", 0.5, 0.5, 0.5]], "relaxed_in": "r²SCAN", "starting_structure": "a calculated one from the Alexandria database"}, "values": {"mean_charges_e": null}, "ground_state": {"method": "r²SCAN", "program": "our DFT code", "energy_above_hull_meV_per_atom": 64, "magnetic_order": "antiferromagnetic"}, "notes_on_the_results": {"notes": ["A run for this analysis departs from the ground state's: a moment differs by 0.41 μB. So one of the two isn't converged, or they are in different states. For that reason its figures, which follow, don't count as the crystal's values.", "Bader charges, in e, as each element's mean: In −2.30.", "The density has maxima away from the nuclei, whose 1.07 electrons per formula unit belong to no atom.", "Some are so faint that a small change of the density could remove them. Y has +0.55 e with them and about +0.42 without and Sc has +0.05 e with them and about −0.22 without, so these charges are not settled.", "The atoms' regions have mean volumes, in Å³, of: Y 26.4, Sc 27.1 and In 45.4. They leave out 4% of the cell, where the density is under 0.001 electrons per bohr³ or belongs to no atom."]}, "run_times": {"this_property": ["Our DFT code, r²SCAN single point with Bader charges, 2 runs (16 atoms, 200 k-points, spin-polarised): 42 to 52 s each on 16 vCPUs (AMD EPYC)."]}}